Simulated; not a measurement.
{"formula": "Sr3Co(CN)3", "space_group": "P6_3/m", "property": "Seebeck coefficient against doping and temperature", "of": {"carriers": "holes"}, "method": {"name": "Boltzmann equation at a constant relaxation time, on r²SCAN's bands with spin–orbit coupling", "program": "The DFT code and BoltzTraP2 26.3.1"}, "notes": ["BoltzTraP2 interpolated the bands from 102 k-points that symmetry leaves distinct, and misses further points near the edges by about 1 meV.", "Each mass is that of one parabolic band with as many holes and the same conductivity or Seebeck coefficient. Those are of the holes alone, and count the undoped crystal's own among them.", "The values without an axis are for grains of all orientations side by side.", "While one sign of carrier conducts, the coefficient depends on how the relaxation time changes with energy, and not on its length. The second set of values has scattering in proportion to the density of states, which in doped crystals missed measurements by more, nearly always falling short, and sometimes had the wrong sign.", "Doping only moves the Fermi level in the static crystal's bands, which is crude at 10²¹ per cm³. Phonon drag and polarons are left out, and whether the crystal can be so doped or so heated isn't calculated.", "The remaining notes are on the crystal's structure and ground state.", "The gap in r²SCAN is typically 20 to 30% too narrow, by our tests."], "caution": "Some of these results are doubtful; see the notes after them.", "values": {"net_doping_per_cm3": [1e+18, 1e+19, 1e+20, 1e+21], "seebeck_coefficient_microvolt_per_K": {"300 K": [761, 563, 364, 162], "600 K": [796, 597, 398, 196], "900 K": [551, 608, 412, 209]}, "seebeck_coefficient_with_scattering_by_density_of_states_microvolt_per_K": {"300 K": [767, 569, 371, 171], "600 K": [810, 612, 413, 212], "900 K": [-315, 600, 440, 240]}, "seebeck_coefficient_by_axis_microvolt_per_K": {"a": {"300 K": [757, 559, 360, 157], "600 K": [794, 596, 397, 194], "900 K": [490, 608, 414, 212]}, "c": {"300 K": [768, 569, 370, 168], "600 K": [798, 600, 401, 197], "900 K": [646, 608, 411, 206]}}, "conductivity_over_relaxation_time_1e18_per_ohm_m_s": {"300 K": [0.0072, 0.072, 0.72, 7.1], "600 K": [0.0065, 0.065, 0.65, 6.3], "900 K": [0.007, 0.058, 0.57, 5.5]}, "conductivity_over_relaxation_time_by_axis_1e18_per_ohm_m_s": {"a": {"300 K": [0.0064, 0.064, 0.64, 6.3], "600 K": [0.0057, 0.057, 0.57, 5.5], "900 K": [0.0064, 0.05, 0.5, 4.8]}, "c": {"300 K": [0.0086, 0.086, 0.86, 8.7], "600 K": [0.0081, 0.081, 0.81, 8.0], "900 K": [0.0082, 0.072, 0.72, 6.9]}}, "undoped_seebeck_coefficient_microvolt_per_K": {"900 K": -459}, "undoped_seebeck_coefficient_with_scattering_by_density_of_states_microvolt_per_K": {"900 K": -681}, "undoped_seebeck_coefficient_by_axis_microvolt_per_K": {"a": {"900 K": -516}, "c": {"900 K": -307}}, "undoped_conductivity_over_relaxation_time_1e18_per_ohm_m_s": {"900 K": 0.0065}, "undoped_conductivity_over_relaxation_time_by_axis_1e18_per_ohm_m_s": {"a": {"900 K": 0.0071}, "c": {"900 K": 0.0054}}, "undoped_carriers_of_each_sign_per_cm3": {"900 K": 2e+17}, "fermi_level_below_the_valence_band_top_eV": {"300 K": [-0.18, -0.12, -0.06, 0.02], "600 K": [-0.39, -0.27, -0.15, -0.02], "900 K": [-0.61, -0.43, -0.25, -0.06]}, "conductivity_mass_in_electron_masses": {"300 K": [3.9, 3.9, 3.9, 4.0], "600 K": [4.3, 4.3, 4.3, 4.5], "900 K": [4.9, 4.9, 4.9, 5.1]}, "seebeck_mass_in_electron_masses": {"300 K": [8.0, 8.0, 7.9, 6.8], "600 K": [5.2, 5.2, 5.1, 4.6], "900 K": [3.9, 3.9, 3.8, 3.5]}, "highest_power_factor_over_relaxation_time_1e10_W_per_m_K2_s": {"300 K": 19, "600 K": 24, "900 K": 24}, "doping_at_that_power_factor_per_cm3": {"300 K": 8e+20, "600 K": 1e+21, "900 K": 1e+21}, "seebeck_coefficient_at_that_power_factor_microvolt_per_K": {"300 K": 179, "600 K": 196, "900 K": 209}, "gap_of_these_bands_eV": 1.24}, "structure": {"cell": {"a": 8.68, "c": 5.389}, "sites": [["Sr", "6h", 0.372, 0.0655, 0.25], ["Co", "2c", "1/3", "2/3", 0.25], ["C", "6h", 0.1492, 0.6957, 0.25], ["N", "6h", 0.0236, 0.7248, 0.25]], "relaxed_in": "r²SCAN", "starting_structure": "a calculated one from the Materials Project"}, "ground_state": {"method": "r²SCAN", "program": "dft", "energy_above_hull_meV_per_atom": 0, "magnetic_order": "none"}, "notes_on_the_results": {"notes": ["The undoped crystal's own electrons and holes change the coefficient by 10 μV/K or more up to 10¹⁸ per cm³ at 900 K, and the second set's often at heavier doping and lower temperature too. Those values hang on the gap, and on giving electrons and holes the same relaxation time. r²SCAN usually makes a gap too narrow. HSE06 gives these bands a gap of 1.68 eV.", "The bands have a gap of 1.24 eV, against a gap of 1.24 eV without spin–orbit coupling.", "Within 0.3 eV of their top, the valence bands have maxima at H (one valley) and at H (2 valleys). Valleys with a barrier of under 15 meV between them count as one.", "The undoped values hang on the gap, and the coefficient above all on the assumption that electrons and holes have the same relaxation time. At 300 and 600 K the gap is too wide for the sums to give them.", "The highest power factor is sought among the dopings of 10¹⁷ to 10²¹ per cm³ that give the coefficient the carriers' own sign, and leave the Fermi level within 0.5 eV of the gap. At 600 and 900 K it is still rising at one of those limits."], "on_the_method": {"known_error": "In our only tests with gaps over 1 eV in r²SCAN, on three oxides and TiCoSb, whose gaps reach 2.2 eV, it fell short of all 14 measured coefficients, typically by a third."}}, "run_times": {"this_property": ["r²SCAN+SOC single point with band energies, 2 runs (20 atoms, 45 k-points): 21 s (bands at 20 k-points) and 71 s (bands at 122 k-points) on 16 vCPUs (AMD EPYC).", "BoltzTraP2, band interpolation and Boltzmann transport (20 atoms, 12 bands, 102 irreducible k-points): 4 s on 4 vCPUs (Intel Xeon).", "BoltzTraP2, band interpolation and search for valleys (20 atoms, 12 bands, 102 irreducible k-points): 2 s on 4 vCPUs (Intel Xeon).", "Together these used 25 vCPU-minutes."]}}